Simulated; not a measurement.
{"formula": "C10H12IN5O3", "space_group": "P2_1", "property": "spin–orbit splittings at the band edges", "method": {"name": "r²SCAN with spin–orbit coupling", "program": "dft", "known_error": "In our tests on 11 semiconductors with no atom heavier than tellurium, r²SCAN's split-off energies were typically 5% under the measured ones (in Carrier and Wei, arXiv:cond-mat/0403409), while its gaps are usually too narrow, and its spin splittings have had only one test against measurement (Sakano et al., arXiv:1205.3005)."}, "notes": ["The bands, and so the gap, were made self-consistent with spin–orbit coupling, with no atom moved.", "Coordinates of k are in the reciprocal axes of the conventional cell.", "The remaining notes are on the crystal's structure and ground state.", "In a crystal of molecules, the gap in r²SCAN+rVV10 was typically 35 to 45% narrower than by G₀W₀ in our tests."], "values": {"r²SCAN_gap_without_the_coupling_eV": 3.52, "r²SCAN_gap_with_the_coupling_eV": 3.49, "valence_top_at": "near k = (0.1, 0, −0.52)", "conduction_bottom_at": "near k = (0, 0.25, 0.5)", "valence_spin_splitting_meV": 4, "valence_spin_splitting_coefficient_α_eV_Å": "under 0.05", "conduction_spin_splitting_meV": 1}, "structure": {"cell": {"a": 9.127, "b": 7.032, "c": 9.678, "beta": 110.14}, "sites": [["C", "2a", 0.0213, 0, 0.1892], ["C", "2a", 0.0274, 0.5664, 0.3086], ["C", "2a", 0.1157, 0.0613, 0.3447], ["C", "2a", 0.1392, 0.7246, 0.307], ["C", "2a", 0.1595, 0.873, 0.4296], ["C", "2a", 0.2651, 0.4453, 0.9538], ["C", "2a", 0.3413, 0.4376, 0.7592], ["C", "2a", 0.3985, 0.4237, 0.9146], ["C", "2a", 0.4052, 0.4187, 0.1906], ["C", "2a", 0.456, 0.9097, 0.9694], ["H", "2a", 0.0254, 0.096, 0.1022], ["H", "2a", 0.0542, 0.1595, 0.3921], ["H", "2a", 0.0855, 0.1248, 0.6955], ["H", "2a", 0.0784, 0.4919, 0.4143], ["H", "2a", 0.0794, 0.8417, 0.4886], ["H", "2a", 0.0883, 0.4404, 0.1532], ["H", "2a", 0.2224, 0.129, 0.3425], ["H", "2a", 0.2527, 0.663, 0.3188], ["H", "2a", 0.2148, 0.9006, 0.9078], ["H", "2a", 0.3228, 0.8878, 0.6319], ["H", "2a", 0.3161, 0.8973, 0.0942], ["H", "2a", 0.4121, 0.4109, 0.3047], ["O", "2a", -0.001, 0.4394, 0.1884], ["O", "2a", 0.0887, 0.8256, 0.1687], ["O", "2a", 0.315, 0.8714, 0.529], ["N", "2a", 0.1432, 0.4751, 0.8279], ["N", "2a", 0.1899, 0.4679, 0.7078], ["N", "2a", 0.2627, 0.4387, 0.0918], ["N", "2a", 0.32, 0.901, 0.9912], ["N", "2a", 0.4576, 0.9076, 0.8302], ["I", "2a", 0.4686, 0.4101, 0.6201]], "relaxed_in": "r²SCAN+rVV10", "starting_structure": "a measured one from the Crystallography Open Database"}, "ground_state": {"method": "r²SCAN+rVV10", "program": "dft", "energy_above_hull_meV_per_atom": 267, "magnetic_order": "none"}, "notes_on_the_results": {"notes": ["Without the coupling, neither edge is a threefold level that lies clear of the other bands, so no split-off energy is given.", "Spins at the valence edge: the band's two branches lie 3.8 meV apart. The edge lies 0.073 Å⁻¹ from the zone-boundary point k = (0, 0, 0.5), where time reversal makes them meet, and 1.1 meV higher than the band there. Near that point they have no splitting that is linear in k, or one with a coefficient under 0.05 eV Å. The fit gives about 0.027, which is too small to be resolved here.", "Spins at the conduction edge: the band's two branches lie 1.1 meV apart. The edge is a valley away from the k-points at which time reversal makes them meet, so it has no linear coefficient.", "The remaining notes are on the crystal's structure and ground state.", "Its volume ends 6% smaller than in the measured structure from which it began. The calculation leaves out thermal and zero-point expansion."]}, "run_times": {"this_property": ["r²SCAN single point, 2 runs (62 atoms): 20 s (24 k-points) and 35 s (72 k-points) on 16 vCPUs (Intel Xeon).", "r²SCAN single point with band energies, 2 runs (62 atoms, 24 k-points): 35 s (bands at 38 k-points) and 54 s (bands at 70 k-points) on 16 vCPUs (Intel Xeon).", "r²SCAN+SOC single point with band energies (62 atoms, 24 k-points, with a search for the band edges over many further k-points): 5.7 min on 16 vCPUs (Intel Xeon).", "Together these used 2.2 vCPU-hours."]}}